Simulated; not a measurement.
{"formula": "Y2Co3Ga4", "space_group": "Fmmm", "property": "plasma frequency and Fermi velocity", "method": {"name": "r²SCAN", "program": "The DFT code and BoltzTraP2 26.3.1", "known_error": "In our tests on 28 metals, its plasma frequencies missed the measured ones by 13% in the median and were mostly too high, most of all in the magnets Fe and FeSn, at 1.7 and 2.6 times the measured."}, "notes": ["BoltzTraP2 interpolated the bands from 587 irreducible k-points. The sums over the Fermi surface are at 300 K, without spin–orbit coupling. The plasma frequency is Drude's, unscreened. All electrons are taken to have one mean free path λ, which isn't calculated. Correlations that make electrons heavier are left out.", "These are the figures of the magnetic order that is given, and can change much with that order.", "The remaining notes are on the crystal's structure and ground state.", "r²SCAN puts the magnetic metals Cr, Fe and Co too low in energy beside many of their compounds, so one that has been made can seem unstable, most of all where that element is among its competing phases.", "r²SCAN can give a metal moments that are too large, or that the real one lacks, and can choose the wrong order."], "caution": "The crystal's structure or ground state is in some doubt; see the notes after the results.", "structure": {"cell": {"a": 5.038, "b": 9.578, "c": 12.462}, "sites": [["Y", "8i", 0, 0, 0.3685], ["Co", "4a", 0, 0, 0], ["Co", "8e", 0.25, 0.25, 0], ["Ga", "16m", 0, 0.1793, 0.1578]], "relaxed_in": "r²SCAN", "starting_structure": "a calculated one from the Alexandria database"}, "values": {"plasma_frequency_eV": 3.74, "rms_fermi_velocity_1e5_m_per_s": 4.1, "resistivity_times_mean_free_path_1e-16_ohm_m2": 16.5, "lowest_plasma_frequency_eV": 3.59, "highest_plasma_frequency_eV": 3.96, "resistivity_times_mean_free_path_along_best_axis_1e-16_ohm_m2": 14.4, "resistivity_times_mean_free_path_along_worst_axis_1e-16_ohm_m2": 19.1, "spin_polarisation_of_current_percent": 29}, "ground_state": {"method": "r²SCAN", "program": "dft", "energy_above_hull_meV_per_atom": 156, "magnetic_order": "ferrimagnetic"}, "notes_on_the_results": {"notes": ["The plasma frequency is 3.96 eV along a, 3.67 along b and 3.59 along c, with a root mean square of 3.74.", "The resistivity times λ is 14.4 × 10⁻¹⁶ Ω m² along a, 16.6 along b and 19.1 along c, with a harmonic mean of 16.5.", "The mean plasma frequency is 3.00 eV for the majority spin and 2.24 eV for the minority spin, which add in squares. In these sums the two spins have 0.19 and 0.34 states per eV and atom, with root-mean-square velocities of 5.48 and 3.06 × 10⁵ m/s. With one relaxation time, the current's spin polarisation is 29%, in favour of the majority spin.", "The remaining notes are on the crystal's structure and ground state.", "Against the structure on which the magnetic orders were first compared, the lowest one's relaxation strains the crystal by up to 3.5%."]}, "run_times": {"this_property": ["r²SCAN single point with band energies, 5 runs (9 atoms, 675 k-points, spin-polarised): from 16 s (bands at 90 k-points) to 43 s (bands at 587 k-points) on 16 vCPUs (AMD EPYC), summing to 2.5 min.", "BoltzTraP2, band interpolation and Boltzmann transport, 3 runs (9 atoms): from 9 s (12 bands, 90 irreducible k-points) to 11 s (13 bands, 587 irreducible k-points) on 4 vCPUs (AMD EPYC), summing to 30 s.", "Together these used 42 vCPU-minutes."]}}